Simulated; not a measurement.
{"formula": "Ni4Pt4Cu5", "space_group": "I4/m", "property": "magnetic ground state among collinear orders", "method": {"name": "r²SCAN", "program": "dft", "known_error": "On metals of V to Ni other than oxides and halides in our tests, it told rightly whether a magnet has a net moment or is an antiferromagnet in 82 of 96, made strong magnets' net moments 14% too large on average, and gave moments to 13 of 22 that have no magnetic order. Its competing phases and elements may have used any of our builds. Put on one zero, their energies agreed within 0.13 meV per atom in nine of ten, but about one magnetic run in fifty ended in another state."}, "notes": ["The moments are spins alone, and a site's is that within a sphere whose radius is about 0.4 of its atom's shortest bond.", "The values with spin–orbit coupling rest on a further run, with no atom moved and the spins started along c. All the others leave it out.", "Moments that are too large can reverse the polarisation's sign, as they do in iron.", "In our tests r²SCAN made most magnetic metals' net moments too large, a few by over half. A weak moment can be several times too large, and even a large one may not be real."], "caution": "Some of these results are doubtful; see the notes after them.", "structure": {"cell": {"a": 9.343, "c": 3.725}, "sites": [["Ni", "8h", 0.0764, 0.3933, 0], ["Pt", "8h", 0.146, 0.7668, 0], ["Cu", "2a", 0, 0, 0], ["Cu", "8h", 0.3092, 0.5406, 0]], "relaxed_in": "r²SCAN", "starting_structure": "a calculated one from the Alexandria database"}, "values": {"magnetic_order": "ferromagnetic", "kind_of_order_is_decided_in_this_method": true, "net_moment_μB_per_formula_unit": 4.03, "magnetisation_T": 0.29, "site_moments_μB": {"Ni": 0.89, "Pt": 0.18}, "spin_polarisation_at_fermi_level_percent": -67, "with_spin_orbit": {"sizes_of_spin_moments_μB": {"Ni": 0.87, "Pt": 0.18}, "net_spin_moment_μB_per_formula_unit": 3.94}, "without_it_on_the_same_k_points": {"sizes_of_spin_moments_μB": {"Ni": 0.89, "Pt": 0.18}, "net_spin_moment_μB_per_formula_unit": 4.02}, "list_of_orders": [{"order": "parallel spins", "energy_meV_per_magnetic_atom": 0}, {"order": "spins opposed in none of the Ni–Ni pairs at 2.45 Å, none at 2.54 Å and half at 4.60 Å", "energy_meV_per_magnetic_atom": 19.6}, {"order": "spins opposed in none of the Ni–Ni pairs at 2.45 Å, none at 2.54 Å and all at 4.60 Å", "energy_meV_per_magnetic_atom": 38}, {"order": "spins opposed in 1/4 of the Ni–Ni pairs at 2.45 Å, 1/4 at 2.54 Å and half at 4.60 Å", "energy_meV_per_magnetic_atom": 51}, {"order": "spins opposed in all of the Ni–Ni pairs at 2.45 Å, half at 2.54 Å and none at 4.60 Å (0.7 μB on Ni)", "energy_meV_per_magnetic_atom": 74}]}, "ground_state": {"method": "r²SCAN", "program": "dft", "energy_above_hull_meV_per_atom": 42}, "notes_on_the_results": {"notes": ["By their coarse meshes of k-points, the list's energies can be several meV off.", "The polarisation is averaged over about 0.1 eV, and is negative since it favours the minority spin.", "This is the lowest state found from 12 collinear starts. The list's distances and energies, per Ni, are from rougher runs with fewer k-points, on the structure relaxed from parallel spins. With the two compared states relaxed and with the full k-points, the best other state lies 16.9 meV per Ni higher. The list leaves out further states, from +68 up."]}}